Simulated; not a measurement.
{"formula": "MnSb2O6Se", "space_group": "C2/c", "property": "orbital make-up of the electronic states", "method": {"name": "r²SCAN+U (U = 1.7 eV on Mn), with Löwdin's projections of the states", "program": "our DFT code", "known_error": "In our tests on eleven compounds of Cr to Ni, VASP's U, which acts on other orbitals than our DFT code's, gave the d states 1 to 9 points more of the valence edge, in one made the lowest empty state another band's, and moved the d states' centre up by up to 0.4 eV and the anion's p down by up to 0.6 in the five where those were compared, while another choice of orbitals often changes a share by 10 to 60% of itself."}, "notes": ["Our DFT code projects the states on free atoms' orbitals, made orthogonal by Löwdin's method, and our own script averages over energy, so counts and shares are approximate.", "A shell's centre is the mean energy of the middle 80% of its filled states, over all its element's atoms, and its marks are the means around their 10% and 90% points. Its count includes its share of the bonds, so a formally empty shell has one too.", "What a shell has below the lowest energy that is counted, as in the 2s bands of N, O and F, is left out, so its count can be short.", "Energies are from the valence-band top, and states are counted down to −12 eV, or −17 for Sb 5s. A shell may have gaps between its marks, so its centre is a mean and needn't be a level. Weight in a distant band can pull a mark far out, and the centre too.", "The U lowers the filled states of the shell that it acts on and raises the empty ones, so these figures depend on its size.", "The shares of the highest filled and the lowest empty state are means over any states that are degenerate with them. Those within 0.3 eV can differ, since a flatter band nearby can outweigh that state.", "The rest of the states lies in shells that aren't named, such as most elements' outer s, or in no orbital, as between the atoms. Most metals' empty p shells aren't projected on, so their neighbours' counts and shares take in part of that weight.", "These states are calculated without spin–orbit coupling, which would split Sb 5p and Se 4p.", "The remaining notes are on the crystal's structure and ground state.", "In our tests on oxides, the gap in r²SCAN with a U missed measured ones by 0.5 eV on average, and was about as often too wide as too narrow.", "r²SCAN+U can choose the wrong magnetic order, or give one to a crystal that really has none."], "values": {"filled_shells": {"Mn 3d": {"electrons_per_atom": 5.1, "centre_eV": -2.88, "lower_mark_eV": -5.0, "upper_mark_eV": -0.8}, "Sb 5s": {"electrons_per_atom": 1.6, "centre_eV": -6.72, "lower_mark_eV": -9.8, "upper_mark_eV": -1.0}, "Sb 5p": {"electrons_per_atom": 1.5, "centre_eV": -3.99, "lower_mark_eV": -6.4, "upper_mark_eV": -0.9}, "O 2p": {"electrons_per_atom": 5.0, "centre_eV": -3.72, "lower_mark_eV": -7.1, "upper_mark_eV": -1.4}, "Se 4p": {"electrons_per_atom": 2.1, "centre_eV": -5.69, "lower_mark_eV": -7.8, "upper_mark_eV": -2.2}}, "shares_within_0.3_eV_of_the_valence_band_top_percent": {"O 2p": 47, "Mn 3d": 44, "Sb 5p": 2, "Se 4p": 1, "Sb 5s": 1, "the rest": 5}, "shares_within_0.3_eV_of_the_conduction_band_bottom_percent": {"Sb 5p": 65, "O 2p": 9, "Mn 3d": 4, "Sb 5s": 3, "Se 4p": 1, "the rest": 18}, "shares_of_the_highest_filled_state_percent": {"O 2p": 48, "Mn 3d": 42, "Sb 5p": 2, "Se 4p": 1, "Sb 5s": 1, "the rest": 5}, "shares_of_the_lowest_empty_state_percent": {"Sb 5p": 66, "O 2p": 7, "Mn 3d": 4, "Sb 5s": 3, "Se 4p": 1, "the rest": 18}}, "structure": {"cell": {"a": 9.287, "b": 5.969, "c": 11.219, "beta": 103.62}, "sites": [["Mn", "4c", 0.25, 0.25, 0], ["Sb", "8f", 0.1182, 0.2223, 0.5728], ["O", "8f", 0.0607, 0.1494, 0.0775], ["O", "8f", 0.1423, 0.021, 0.8093], ["O", "8f", 0.194, 0.428, 0.4457], ["Se", "4e", 0, 0.1517, 0.25]], "relaxed_in": "r²SCAN+U (U = 1.7 eV on Mn)", "starting_structure": "a calculated one from the Open Quantum Materials Database"}, "ground_state": {"method": "r²SCAN+U", "program": "our DFT code", "energy_above_hull_meV_per_atom": 284, "magnetic_order": "antiferromagnetic"}, "run_times": {"this_property": ["Our DFT code, r²SCAN+U single point with density of states (40 atoms, 45 k-points, 300-point k-mesh for the density of states, spin-polarised): 3.6 min on 16 vCPUs (AMD EPYC)."]}}